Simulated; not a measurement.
{"formula": "Ge(SO4)2", "space_group": "C2/c", "property": "dielectric response", "method": {"name": "r²SCAN perturbation theory for the field, and r²SCAN+rVV10 finite displacements for the vibrations, at 0 K", "program": "dft", "known_error": "In our tests against measurements, in r²SCAN, electronic permittivities of main-group and closed-shell compounds were typically 4% too high (65 crystals), and static ones under 20 were 4% off (85, mostly measured at room temperature)."}, "notes": ["The indices and the reflectance, at normal incidence, hold well below the gap and above the vibrations, and the polarisability is by Clausius and Mossotti's relation. A single permittivity is a mean over directions, and the single index and the reflectance follow from the mean electronic permittivity. The principal indices are listed lowest first, and the birefringence is their spread.", "Tensors have x along a and y in the plane of a and b, and a Born tensor is that of the atom at its site's listed position, with a row for each direction of the field. An element's sites are numbered in the structure's order.", "The listed frequencies are harmonic, at Γ and transverse, with each degenerate set given once. Stability away from Γ wasn't calculated.", "The remaining notes are on the crystal's structure and ground state.", "The gap in r²SCAN+rVV10 is typically 20 to 30% too narrow, by our tests."], "values": {"static_permittivity": 4.4, "electronic_permittivity": 2.5, "ionic_permittivity": 1.89, "refractive_index": 1.58, "principal_refractive_indices": [1.502, 1.581, 1.657], "birefringence": 0.155, "reflectance_below_the_gap": 0.051, "electronic_polarisability_Å3_per_formula_unit": 11.2, "static_permittivity_tensor": [[4.39, 0, -1.82], [0, 3.51, 0], [-1.82, 0, 5.29]], "electronic_permittivity_tensor": [[2.42, 0, -0.23], [0, 2.5, 0], [-0.23, 0, 2.58]], "born_charges_e": [{"site": "Ge", "mean": 3.62, "tensor": [[3.45, 0, -0.91], [0, 3.37, 0], [-1.42, 0, 4.04]]}, {"site": "S", "mean": 3.3, "tensor": [[2.98, 0.13, -0.93], [0.45, 3.21, -0.13], [-0.5, 0.77, 3.72]]}, {"site": "O1", "mean": -1.26, "tensor": [[-0.92, -0.05, 0.02], [-0.07, -1.03, 0.26], [-0.07, 0.45, -1.83]]}, {"site": "O2", "mean": -1.57, "tensor": [[-1.8, -0.68, 1.07], [-0.68, -1.21, 0.49], [1.02, 0.36, -1.71]]}, {"site": "O3", "mean": -1.28, "tensor": [[-1.11, 0.4, 0.25], [0.26, -1.32, -0.33], [0.31, -0.59, -1.4]]}, {"site": "O4", "mean": -1.0, "tensor": [[-0.87, -0.3, 0.04], [-0.32, -1.33, -0.09], [-0.04, -0.25, -0.8]]}], "infrared_active_frequencies_cm-1": [119, 128, 159, 193, 235, 235, 273, 284, 309, 312, 373, 394, 396, 407, 546, 552, 582, 590, 597, 607, 715, 737, 905, 918, 949, 972, 1002, 1111, 1381, 1383], "permittivity_that_each_adds": [0.07, 0.02, 0.0, 0.0, 0.0, 0.12, 0.02, 0.59, 0.08, 0.0, 0.15, 0.03, 0.05, 0.04, 0.02, 0.04, 0.0, 0.01, 0.0, 0.04, 0.09, 0.04, 0.07, 0.03, 0.16, 0.0, 0.14, 0.01, 0.01, 0.04], "other_optical_frequencies_cm-1": [70, 92, 98, 115, 175, 192, 193, 206, 233, 236, 275, 300, 307, 322, 368, 377, 417, 570, 580, 586, 589, 597, 615, 711, 723, 896, 915, 962, 963, 993, 1026, 1386, 1390], "highest_polar_longitudinal_frequency_cm-1": 1424}, "structure": {"cell": {"a": 12.419, "b": 6.694, "c": 8.568, "beta": 127.56}, "sites": [["Ge", "4e", 0, 0.0124, 0.25], ["S", "8f", 0.0892, 0.2385, 0.5446], ["O", "8f", 0.0532, 0.2194, 0.1474], ["O", "8f", 0.0869, 0.1871, 0.7147], ["O", "8f", 0.1536, 0.0632, 0.511], ["O", "8f", 0.1535, 0.4249, 0.5804]], "relaxed_in": "r²SCAN+rVV10", "starting_structure": "a calculated one from the Alexandria database"}, "ground_state": {"method": "r²SCAN+rVV10", "program": "dft", "energy_above_hull_meV_per_atom": 67, "magnetic_order": "none"}, "notes_on_the_results": {"notes": ["Of the 1.89 that the ions add to the mean permittivity, 0.59 comes from the vibration at 284 cm⁻¹ (kinetic energy 52% O and 42% Ge) and 0.16 from that at 949 cm⁻¹ (72% O and 27% S). The lowest vibration that adds 0.1 or more is at 235 cm⁻¹ (76% O and 20% Ge), and adds 0.12. The polar vibrations' mean frequency, weighted by what each adds and taken over inverse squares, is 363 cm⁻¹. That leaves out those under 235 cm⁻¹, which together add only 0.09.", "The lowest optical vibration's kinetic energy is 71% O and 27% S, and the highest one's 58% O and 42% S.", "The structure's symmetry forbids piezoelectricity.", "The remaining notes are on the crystal's structure and ground state.", "The crystal lies 67 meV per atom above another structure of this formula, one from our own calculations in space group P-3, whose strongest bonds, judged by their lengths, form layers."]}, "run_times": {"this_property": ["r²SCAN+rVV10 finite-difference Γ-point phonons with their ground state (22 atoms, 36 k-points): 4.9 min on 4 vCPUs (Intel Xeon 6975P-C).", "r²SCAN DFPT permittivity and Born charges with their ground state (22 atoms, 36 k-points, further k-points of its own for the field's response): 32 s on 4 vCPUs (Intel Xeon 6975P-C).", "Together these used 22 vCPU-minutes."]}}